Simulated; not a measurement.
{"formula": "K2HfCl8", "space_group": "C2/m", "property": "electric field gradients and quadrupole couplings", "method": {"name": "r²SCAN+rVV10", "program": "dft", "known_error": "In our tests on 74 crystals, 83 quadrupole couplings of various elements lay typically 10% from the measured ones, and within 25% four times in five, though small ones can be far off."}, "notes": ["The gradients are for atoms at rest. Vzz is the tensor's principal value of largest size. A coupling is the size of eQVzz/h, for the isotope's tabulated quadrupole moment Q (Stone, IAEA, INDC(NDS)-0833, 2021). A site's number counts its element's sites in the structure's order.", "Spin–orbit coupling is left out, which can move the gradients at and beside Hf. In our tests it moved some heavy elements' by next to nothing, and Bi's in Bi₂Se₃ by over half.", "The remaining notes are on the crystal's structure and ground state.", "The gap of a halide in r²SCAN+rVV10 is typically 25 to 35% too narrow, by our tests."], "caution": "Some of these results are doubtful; see the notes after them.", "structure": {"cell": {"a": 11.686, "b": 8.768, "c": 7.58, "beta": 116.94}, "sites": [["K", "4i", 0.2627, 0, 0.6288], ["Hf", "2a", 0, 0, 0], ["Cl", "4i", 0.2037, 0, 0.9808], ["Cl", "4i", 0.4186, 0, 0.3667], ["Cl", "8j", 0.0837, 0.1956, 0.2598]], "relaxed_in": "r²SCAN+rVV10", "starting_structure": "a calculated one from the Alexandria database"}, "values": {"sites": {"K": {"Vzz_1e21_V_per_m2": 1.07, "asymmetry": 0.37, "isotope": "39K", "quadrupole_coupling_size_MHz": 1.57, "highest_NQR_line_MHz": 0.801}, "Hf": {"Vzz_1e21_V_per_m2": 1.92, "asymmetry": 0.67, "isotope": "177Hf", "quadrupole_coupling_size_MHz": 157, "highest_NQR_line_MHz": 31.9}, "Cl1": {"Vzz_1e21_V_per_m2": 6.05, "asymmetry": 0.97, "isotope": "35Cl", "quadrupole_coupling_size_MHz": 11.9, "highest_NQR_line_MHz": 6.85}, "Cl2": {"Vzz_1e21_V_per_m2": 52.3, "asymmetry": 0.06, "Vzz_axis": "towards a neighbouring Cl", "isotope": "35Cl", "quadrupole_coupling_size_MHz": 103, "highest_NQR_line_MHz": 51.7}, "Cl3": {"Vzz_1e21_V_per_m2": 6.78, "asymmetry": 0.24, "Vzz_axis": "towards a neighbouring Hf", "isotope": "35Cl", "quadrupole_coupling_size_MHz": 13.4, "highest_NQR_line_MHz": 6.77}}}, "ground_state": {"method": "r²SCAN+rVV10", "program": "dft", "energy_above_hull_meV_per_atom": 56, "magnetic_order": "none"}, "notes_on_the_results": {"notes": ["By Löwdin's projections, Cl1's p orbital along the axis of Vzz holds 1.76 electrons, and the two across it 1.86 each on average; Cl2's p orbital along the axis of Vzz holds 1.10 electrons, and the two across it 1.98 each on average; Cl3's p orbital along the axis of Vzz holds 1.77 electrons, and the two across it 1.88 each on average. These counts move charge from anions to cations, so they compare only between sites with like neighbours, and to about 0.03 electron. In our tests such counts followed large changes of a gradient, but not always those of about 10%.", "Where the asymmetry is near 1, Vzz's sign and axis say little."]}, "run_times": {"this_property": ["r²SCAN+rVV10 single point with electric field gradients (11 atoms, 5×5×5 k-mesh): 7 s on 16 vCPUs (AMD EPYC).", "r²SCAN+rVV10 single point (11 atoms, 5×5×5 k-mesh): 13 s on 16 vCPUs (Intel Xeon).", "Together these used 5.3 vCPU-minutes."]}}